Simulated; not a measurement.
{"formula": "Ti4FeN2", "space_group": "Cmcm", "property": "Bader charges", "method": {"name": "r²SCAN, with Bader's analysis of the density", "program": "our DFT code", "known_error": "In our tests on over 100 crystals, our DFT code's and VASP's mean charges of an element differed by 0.01 e in the median, and by about 0.3 e at most, in perchlorates, where our DFT code's match a calculation with all the electrons."}, "notes": ["Sites are numbered by element in the order of the structure's list, and are given only where an element's atoms differ by 0.05 e or more.", "A Bader charge is not an oxidation state: in a salt it's usually smaller, and in an alloy it also counts how the atoms share the space.", "Our own script averages the atoms' charges, and gives any maximum of the density on a bond between two like atoms of a non-metal or metalloid to those atoms.", "Electrons between the atoms, as in an electride, count as an atom's unless the density has a maximum there."], "values": {"mean_charges_e": {"Ti": 1.41, "Fe": -1.95, "N": -1.84}, "charges_of_unlike_sites_e": {"Ti1": 1.62, "Ti2": 1.12, "Ti3": 1.45}, "mean_basin_volumes_Å3": {"Ti": 9.7, "Fe": 19.8, "N": 11.5}}, "structure": {"cell": {"a": 2.987, "b": 10.174, "c": 10.751}, "sites": [["Ti", "4a", 0, 0, 0], ["Ti", "4c", 0, 0.4297, 0.25], ["Ti", "8f", 0, 0.269, 0.6108], ["Fe", "4c", 0, 0.1101, 0.25], ["N", "8f", 0, 0.3661, 0.0588]], "relaxed_in": "r²SCAN", "starting_structure": "a calculated one from the Alexandria database"}, "ground_state": {"method": "r²SCAN", "program": "our DFT code", "energy_above_hull_meV_per_atom": 58, "magnetic_order": "none"}, "run_times": {"this_property": ["Our DFT code, r²SCAN single point with Bader charges (14 atoms, 576 k-points): 18 s on 16 vCPUs (AMD EPYC)."]}}